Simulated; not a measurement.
{"formula": "CaAu11Ge", "space_group": "C2/m", "property": "Mössbauer parameters", "of": {"nucleus": "197Au"}, "method": {"name": "r²SCAN", "program": "dft", "known_error": "Those of linear gold(I) were 11 to 38% too small, and those of square-planar gold(III) up to 1.9 mm/s off, most of all where the measured one is near zero."}, "notes": ["Spin–orbit coupling is left out, which can move the gradients at and beside Au. In our tests it moved some heavy elements' by next to nothing, and Bi's in Bi₂Se₃ by over half.", "Where the asymmetry is near 1, the signs and Vzz's axis say little."], "structure": {"cell": {"a": 5.479, "b": 13.406, "c": 7.008, "beta": 106}, "sites": [["Ca", "2a", 0, 0, 0], ["Au", "2c", 0, 0, 0.5], ["Au", "4e", 0.25, 0.25, 0], ["Au", "8j", 0.0698, 0.3948, 0.217], ["Au", "8j", 0.1291, 0.1795, 0.348], ["Ge", "2d", 0, 0.5, 0.5]], "relaxed_in": "r²SCAN", "starting_structure": "a calculated one from the Alexandria database"}, "values": {"sites": {"Au1": {"isomer_shift_mm_per_s": null, "quadrupole_splitting_mm_per_s": -1.69, "Vzz_1e21_V_per_m2": -15.3, "asymmetry": 0.5, "Vzz_axis": "along b"}, "Au2": {"isomer_shift_mm_per_s": null, "quadrupole_splitting_mm_per_s": 1.95, "Vzz_1e21_V_per_m2": 16.2, "asymmetry": 0.93, "Vzz_axis": "at 65° to its shortest bond (to Au)"}, "Au3": {"isomer_shift_mm_per_s": null, "quadrupole_splitting_mm_per_s": -1.51, "Vzz_1e21_V_per_m2": -14.2, "asymmetry": 0.19, "Vzz_axis": "at 31° to its shortest bond (to Ge)"}, "Au4": {"isomer_shift_mm_per_s": null, "quadrupole_splitting_mm_per_s": -1.34, "Vzz_1e21_V_per_m2": -12.1, "asymmetry": 0.49, "Vzz_axis": "at 28° to its shortest bond (to Au)"}}}, "ground_state": {"method": "r²SCAN", "program": "dft", "energy_above_hull_meV_per_atom": 53, "magnetic_order": "none"}, "notes_on_the_results": {"notes": ["The parameters are for atoms at rest. Velocities are for the γ ray of 77.3 keV. The splitting has the sign of eQVzz, for the ground level's tabulated quadrupole moment Q of +547 mb (Stone, IAEA, INDC(NDS)-0833, 2021). A site's number counts its element's sites in the structure's order.", "At Au1 the isomer shift comes out as +0.60 mm/s.", "At Au2 the isomer shift comes out as +0.20 mm/s.", "At Au3 the isomer shift comes out as +0.79 mm/s.", "At Au4 the isomer shift comes out as +0.07 mm/s.", "By Löwdin's projections in the DFT code, Au1's d orbitals hold 9.71 electrons, and dxy + dx²−y² − (dxz + dyz)/2 − dz² is −0.01, with z along the axis of Vzz; Au2's d orbitals hold 9.74 electrons, and dxy + dx²−y² − (dxz + dyz)/2 − dz² is −0.02, with z along the axis of Vzz; Au3's d orbitals hold 9.72 electrons, and dxy + dx²−y² − (dxz + dyz)/2 − dz² is +0.06, with z along the axis of Vzz. These counts move charge from anions to cations, so they compare only between sites with like neighbours, and to about 0.03 electron. A positive imbalance makes Vzz more positive, but uneven p orbitals, which aren't counted, often outweigh it.", "The isomer shift is against a source in Pt, from the density at the nucleus by a straight line that is fitted to the measured shifts of 12 sites. It misses those by nearly a fifth of their range, so the shift isn't given as a value."]}, "run_times": {"this_property": ["r²SCAN single point with electric field gradients (13 atoms, 756 k-points): 80 s on 16 vCPUs (Intel Xeon).", "r²SCAN single point with electric field gradients on a coarser k-mesh as a check (13 atoms, 420 k-points): 3.7 min on 4 vCPUs (Intel Xeon).", "r²SCAN single point (13 atoms, 420 k-points): 57 s on 16 vCPUs (Intel Xeon).", "Together these used 51 vCPU-minutes."]}}